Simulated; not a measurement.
{"formula": "Ca3As2P", "space_group": "P-62m", "property": "effective masses", "method": {"name": "r²SCAN+rVV10 without spin–orbit coupling or phonons, as the bare bands' conductivity masses, averaged over each edge's carriers at 300 K", "program": "The DFT code and BoltzTraP2 26.3.1"}, "notes": ["A carrier's mass is the harmonic mean over directions.", "The distance to the next band is the least at one k-point, among the states within 0.1 eV of the edge.", "Spin–orbit coupling splits a degenerate valence top, and can make the holes' density-of-states mass lighter."], "caution": "Some of these results are doubtful; see the notes after them.", "structure": {"cell": {"a": 7.751, "c": 5.824}, "sites": [["Ca", "3f", 0.3063, 0, 0], ["Ca", "3g", 0.6519, 0, 0.5], ["As", "4h", "1/3", "2/3", 0.2181], ["P", "2e", 0, 0, 0.3051]], "relaxed_in": "r²SCAN+rVV10", "starting_structure": "a calculated one, made by putting other elements into a structure from the Materials Project or the Crystallography Open Database and relaxing it with the learned potential PET-OMat"}, "values": {"electron_mass_mₑ": 0.19, "electron_masses_by_direction_mₑ": {"in the ab plane": 2.8, "along c": 0.066}, "electron_density_of_states_mass_mₑ": 0.71, "effective_density_of_conduction_states_at_300_K_per_cm3": 1.5e+19, "conduction_bottom_at": "A", "distance_to_the_next_conduction_band_eV": 0.32, "hole_mass_mₑ": 0.52, "hole_masses_by_direction_mₑ": {"in the ab plane": 0.63, "along c": 0.38}, "hole_density_of_states_mass_mₑ": 0.82, "effective_density_of_valence_states_at_300_K_per_cm3": 1.9e+19, "valence_top_at": "Γ", "distance_to_the_next_valence_band_eV": 0.0}, "ground_state": {"method": "r²SCAN+rVV10", "program": "dft", "energy_above_hull_meV_per_atom": 0, "magnetic_order": "none"}, "notes_on_the_results": {"notes": ["Two bands meet at the valence top.", "The gap of these bands, 0.13 eV, is well under HSE06's with spin–orbit coupling, 0.40, so a light band's mass is probably too light.", "The remaining notes are on the crystal's structure and ground state.", "In r²SCAN+rVV10, a gap as narrow as this crystal's is often half the real one, or less."], "on_the_method": {"known_error": "These bands' gap is far from HSE06's, which our tests don't cover, and a light band's mass can then be off by a factor of two or more."}}, "run_times": {"this_property": ["r²SCAN+rVV10 single point with band energies (12 atoms, 96 k-points, bands at 24 k-points): 25 s on 4 vCPUs (AMD EPYC).", "r²SCAN+rVV10 single point with band energies, 5 runs (12 atoms, 96 k-points): from 16 s (bands at 173 k-points) to 50 s (bands at 320 k-points) on 16 vCPUs (AMD EPYC), summing to 2.4 min.", "BoltzTraP2, band interpolation and Boltzmann transport (12 atoms, 4 bands, 534 irreducible k-points): 24 s on 4 vCPUs (Intel Xeon).", "Together these used 42 vCPU-minutes."]}}